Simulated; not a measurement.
{"formula": "Ca2Cu(PO4)2", "space_group": "C2/m", "property": "band gap and magnetic moments under pressure", "method": {"name": "r²SCAN, from cells of slightly less and more volume with the shape and atoms relaxed, at 0 K", "program": "dft", "known_error": "In our tests of r²SCAN on nine mostly stiff crystals without moments, the gap's dE/d ln V was on average 1.0 eV from the measured one and its dE/dP 7 meV per GPa, though a soft crystal's error per GPa can be many times that, and those tests say nothing of a magnet's slopes."}, "notes": ["The remaining notes are on the crystal's structure and ground state.", "r²SCAN can choose the wrong magnetic order, or give one to a crystal that really has none."], "caution": "Some of these results are doubtful; see the notes after them.", "structure": {"cell": {"a": 11.062, "b": 5.034, "c": 6.315, "beta": 108.64}, "sites": [["Ca", "4i", 0.3338, 0, 0.2769], ["Cu", "2a", 0, 0, 0], ["P", "4i", 0.3477, 0, 0.7802], ["O", "4i", 0.2118, 0, 0.6183], ["O", "4i", 0.4468, 0, 0.6606], ["O", "8j", 0.1372, 0.254, 0.0628]], "relaxed_in": "r²SCAN", "starting_structure": "a calculated one, made by putting other elements into a structure from the Materials Project or the Crystallography Open Database and relaxing it with the learned potential PET-OMat"}, "values": {"gap_slope_with_pressure_meV_per_GPa": null, "gap_slope_with_log_volume_eV": null, "least_direct_gap_slope_with_log_volume_eV": null, "log_moment_slope_with_log_volume": null, "hydrostatic_bulk_modulus_GPa": null}, "ground_state": {"method": "r²SCAN", "program": "dft", "energy_above_hull_meV_per_atom": 7, "band_gap_eV": 1.87, "magnetic_order": "antiferromagnetic"}, "notes_on_the_results": {"notes": ["Under pressure the cell has a strain that costs next to nothing, so no slope is given.", "Its elastic constants didn't settle whether the structure is mechanically stable, and these results are for it with its symmetry kept.", "The remaining notes are on the crystal's structure and ground state.", "Without a U, the gap in r²SCAN of a compound with moments on an open d shell can be several times too narrow."]}, "run_times": {"this_property": ["r²SCAN relaxation in a fixed cell, 7 runs (26 atoms, 120 k-points, spin-polarised): from 58 s to 75 s (both of those: 5 steps) on 16 vCPUs (AMD EPYC), summing to 7.5 min."]}}